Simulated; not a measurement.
{"fragment": "ScCp3", "formula": "ScC15H15", "abbreviations": {"Cp": "cyclopentadienyl, C5H5"}, "face": "ScSi(010)", "about": "Part of a network of reactions for the thermal atomic layer deposition of ScSi on itself. The slab was cut from the crystal at rev-vdW-DF2's lattice (a = 3.975, b = 9.870, c = 3.658 Å), and is 7.6 Å thick, with its lowest 50% of atoms held and Sc and Si outermost. In rev-vdW-DF2 it had the lowest surface energy of 26 endings of 9 low-index faces that aren't polar, each in its smallest cell, at chemical potentials midway between those of the film's equilibria with its two neighbouring solids. In rev-vdW-DF2's tests of this slab with Cl, CO and an adatom, a finer k-mesh than the energies' moved an energy of adsorption by up to 0.01 eV (0.6%), a wider cell (where the site was the same) by 0.007 eV (0.3%), and more held layers by 0.02 eV (1.1%), where the percentages are of those energies' mean size. Its low work function can bring the program's warning of density in the vacuum, but 7.5 Å more vacuum moved the energies of HN(CH₃)₂, CH₃ and Br by at most 0.001 eV (0.1% of their binding).", "method": "Plane-wave PAW DFT. rev-vdW-DF2 made the structures and vibrations, from starts that learned potentials proposed, and r²SCAN+rVV10, optB88-vdW and RPBE are single points on those structures. optB88-vdW is close kin to rev-vdW-DF2, so their agreement shows little, and RPBE has no dispersion, so it binds large fragments too weakly. A star marks what is adsorbed. Each fragment is alone in its cell on a clean face, where a film that grows is crowded and rough. Energies are electronic, with no zero-point energy unless they say so. The slab is Sc44Si44, with its lowest 44 atoms held, in a cell of 1.60 nm² by 30 Å, with a dipole correction. Its k-mesh is 2×2 shifted for structures and 2×2 shifted for energies, which are extrapolated from a Gaussian smearing of 0.2 eV. Each energy had a search for lower electronic states. rev-vdW-DF2's also tested for a magnet, and the other methods have spin only where it found one. Free molecules and solids were relaxed in rev-vdW-DF2 too, in cells and meshes of their own, and each method has one cutoff for them and the slab. Atoms count as bonded within 1.22 times the sum of their covalent radii plus 0.1 Å, and hollows of different stacking aren't told apart. Wavenumbers are with the slab held still, so by the reduced mass the stretch of a bond to one of its atoms is too low, by up to about half where that atom is much the lighter.", "search": "The learned potential PET-MAD relaxed 112 starts, which were made by bringing the free molecule down onto the face, so a form that lies behind a barrier isn't among them. It then tried 96 changes to the lowest. Another learned potential relaxed 144 more starts. DFT relaxed 5 of the proposed structures. Its state came from none of those searches' starts, but from a second search or a saddle's descent. Its metal stayed off the slab. ", "known_errors": ["Against 9 binding energies of H, O and small molecules on Ru, Rh and Ir, derived from measurements, the mean absolute error was 0.33 eV (29% of the mean size) in rev-vdW-DF2, 0.49 (43%) in r²SCAN+rVV10, 0.33 (29%) in optB88-vdW and 0.29 (25%) in RPBE. In rev-vdW-DF2, all of them were too strong. RPBE's error is mostly that of NH₃ and two alkanes, which it binds too weakly or not at all. In rev-vdW-DF2, 7 differences between them of over 0.2 eV (0.61 on average) were 25% off, and 100% had the right sign. So rev-vdW-DF2 missed our pass mark (0.2 eV and 25%, with differences under 50% off and 85% right in sign). Trends between faces are barely tested. No measured case had a halogen, a precursor or a large ligand, or was on Mo or a compound.", "In all 26 whole reactions that were checked against tabulated enthalpies (of metal halides, carbonyls and RuO₄), all four methods put the way from the gaseous precursor to the film too far uphill, by a mean 1.6 to 1.9 eV a molecule (47% to 57% of the mean size). Their spread doesn't show this error, and how it's shared among the steps is unknown.", "A random 75 early fragments were searched again, about three times as hard and from another seed. In rev-vdW-DF2 that found a state over 0.1 eV lower (3% of a mean formation energy) in 6 of them, by at most 0.8 eV. The larger ones among them had had about 50 to 65 starts on PET-MAD, where later ones have 112."], "first_starts_that_became_something_else_on_PET-MAD": {"ScCp2* + (Cp)*": 2}, "formation_energy_eV": {"reaction": "Sc(solid) + 15 CH4(g) → ScCp3* + 22.5 H2(g)", "rev-vdW-DF2": 12.73, "r²SCAN+rVV10": 14.68, "optB88-vdW": 12.41, "RPBE": 17.0, "range": "4.59 eV, 32% of their mean size (2.27 eV without RPBE)", "signs": "agree"}, "in_rev-vdW-DF2": {"bonded": "Sc to 2 Sc; C to 1 Sc (×7); H to 1 Sc (×2)", "bonds_to_the_slab_Å": {"Sc1–Sc(s)": [3.51, 3.7], "C2–Sc(s)": [2.69], "H3–Sc(s)": [2.22], "C12–Sc(s)": [2.74], "H13–Sc(s)": [2.24], "C22–Sc(s)": [2.63], "C24–Sc(s)": [2.5], "C26–Sc(s)": [2.51], "C28–Sc(s)": [2.54], "C30–Sc(s)": [2.64]}, "own_bonds_Å": {"Sc1–C2": 2.43, "Sc1–C4": 2.52, "C2–C4": 1.43, "Sc1–C6": 2.52, "C4–C6": 1.41, "Sc1–C8": 2.48, "C6–C8": 1.42, "Sc1–C10": 2.41, "C2–C10": 1.43, "C8–C10": 1.42, "Sc1–C12": 2.5, "Sc1–C14": 2.45, "C12–C14": 1.43, "Sc1–C16": 2.45, "C14–C16": 1.42, "Sc1–C18": 2.51, "C16–C18": 1.42, "Sc1–C20": 2.56, "C12–C20": 1.43, "C18–C20": 1.41, "C22–C24": 1.42, "Sc1–C26": 2.54, "C24–C26": 1.45, "Sc1–H27": 2.12, "C26–C28": 1.44, "C22–C30": 1.42, "C28–C30": 1.41}, "bader_charge_e": -1.03, "bader_charges_e": {"Sc1": 1.43, "C2": -0.31, "C4": -0.16, "C6": -0.14, "C8": -0.13, "C10": -0.16, "C12": -0.28, "C14": -0.15, "C16": -0.15, "C18": -0.14, "C20": -0.15, "C22": -0.12, "C24": -0.19, "C26": -0.31, "C28": -0.15, "C30": -0.12}, "work_function_eV": {"clean": 2.94, "with_it": 2.94}, "d_band_centre_of_the_bonded_atoms_when_clean_eV": 1.38, "largest_move_of_a_slab_atom_Å": 0.37, "poses_and_their_eV_above_it_on_the_structures_mesh": [["Sc to 2 Sc; C to 1 Sc (×7); H to 1 Sc (×2)", 0.0], ["C to 1 Sc (×6); H to 1 Sc", 0.38], ["C to 1 Sc (×7); H to 1 Sc", 0.48]], "structure_Å": "Sc1 0.00 0.00 3.19; C2 -0.55 -2.29 2.63; H3 -0.46 -2.90 1.70; C4 -1.76 -1.81 3.20; H5 -2.70 -1.68 2.66; C6 -1.52 -1.48 4.55; H7 -2.23 -1.04 5.24; C8 -0.18 -1.83 4.85; H9 0.31 -1.73 5.82; C10 0.43 -2.32 3.67; H11 1.45 -2.68 3.56; C12 2.24 1.05 2.81; H13 3.03 1.01 2.04; C14 2.30 0.27 4.00; H15 2.91 -0.62 4.14; C16 1.45 0.86 4.97; H17 1.29 0.52 5.98; C18 0.87 2.03 4.38; H19 0.16 2.69 4.86; C20 1.37 2.16 3.07; H21 1.19 2.97 2.38; C22 -3.28 3.25 2.61; H23 -3.52 4.31 2.66; C24 -2.00 2.71 2.36; H25 -1.08 3.29 2.34; C26 -2.08 1.27 2.50; H27 -1.47 0.61 1.80; C28 -3.47 0.97 2.72; H29 -3.90 -0.02 2.82; C30 -4.19 2.18 2.81; H31 -5.25 2.27 3.01; Sc(s) 1.93 0.69 0.11; Sc(s) -0.87 -1.42 0.11; Sc(s) -3.26 1.88 0.36"}, "notes_on_the_results": {"doubts": ["It has a ring that lies on the slab, and holds its Sc by only one carbon, so it's well on the way to splitting."]}, "run_times": ["a search for a fragment's poses with the learned potential PET-MAD (119 atoms): 1,237 s on 16 vCPUs (AMD EPYC).", "relaxations with a learned potential, and not DFT (119 atoms): 36 s on one shared H100.", "rev-vdW-DF2 relaxation of a slab, 6 runs (88 to 119 atoms): 95 to 1,377 s each on 16 vCPUs (AMD EPYC, Intel Xeon).", "rev-vdW-DF2 single point on a slab, with a search for lower electronic states, 3 runs (88 to 119 atoms): 86 to 368 s each on 16 vCPUs (AMD EPYC, Intel Xeon).", "r²SCAN+rVV10 single point on a slab, with a search for lower electronic states, 2 runs (88 to 119 atoms): 160 to 265 s each on 16 vCPUs (AMD EPYC, Intel Xeon).", "optB88-vdW single point on a slab, with a search for lower electronic states, 2 runs (88 to 119 atoms): 41 to 143 s each on 16 vCPUs (AMD EPYC, Intel Xeon).", "RPBE single point on a slab, with a search for lower electronic states, 2 runs (88 to 119 atoms): 87 to 90 s each on 16 vCPUs (Intel Xeon).", "rev-vdW-DF2 force constants of an adsorbate by finite differences in the DFT code, 6 runs (119 atoms): 741 to 2,013 s each on 16 vCPUs (AMD EPYC, Intel Xeon)."]}